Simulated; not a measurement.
{"formula": "Sr2FeTeO6", "space_group": "P-1", "property": "lattice thermal conductivity", "of": {"temperature_K": 300}, "method": {"name": "harmonic phonons by finite displacements in r²SCAN+U", "program": "Our DFT code for the forces and phonopy 4.13 for the interpolation, with our own scripts for the force constants and sums", "known_error": "In our tests of r²SCAN, 11 of 136 crystals with a measured structure had an imaginary mode, and in 7 crystals whose lowest mode was at 20i to 73i cm⁻¹, VASP's lay within 9 cm⁻¹ of it."}, "notes": ["Wavevectors q are in the reciprocal axes of the conventional cell.", "The values leave out spin–orbit coupling.", "The remaining notes are on the crystal's structure and ground state.", "In our tests on oxides, the gap in r²SCAN with a U missed measured ones by 0.5 eV on average, and was about as often too wide as too narrow.", "r²SCAN+U can choose the wrong magnetic order, or give one to a crystal that really has none.", "With a U, an order of the d orbitals can distort a crystal far more than it really does."], "caution": "Some of these results are doubtful; see the notes after them.", "structure": {"cell": {"a": 5.616, "b": 5.631, "c": 5.638, "alpha": 91.07, "beta": 119.08, "gamma": 119.17}, "sites": [["Sr", "2i", 0.4926, 0.2453, 0.7454], ["Fe", "1a", 0, 0, 0], ["Te", "1g", 0, 0.5, 0.5], ["O", "2i", 0.0039, 0.2304, 0.2858], ["O", "2i", 0.0746, 0.3272, 0.7965], ["O", "2i", 0.47, 0.7722, 0.6949]], "relaxed_in": "r²SCAN+U (U = 2.5 eV on Fe)", "starting_structure": "a calculated one from the Alexandria database"}, "values": {"conductivity_W_per_m_K": null}, "ground_state": {"method": "r²SCAN+U", "program": "our DFT code", "energy_above_hull_meV_per_atom": 18, "magnetic_order": "antiferromagnetic"}, "notes_on_the_results": {"notes": ["No conductivity was calculated, since the Boltzmann equation needs every phonon to be real.", "There are imaginary modes at 1 of the 8 wavevectors that were calculated. The lowest calculated mode is 44i cm⁻¹ at q = (0, 1/2, 1/2). It has 60% of its kinetic energy on O and 40% on Sr. O moves furthest. So the crystal would distort at 0 K, unless zero-point motion prevents it. Heat can make such a structure stable, which harmonic phonons can't show.", "Its d or f orbitals are ordered, and how its modes split depends on which of their states the search found.", "The remaining notes are on the crystal's structure and ground state.", "The crystal's relaxation began in space group C2/m with 10 atoms in the primitive cell, and didn't keep that symmetry."]}, "run_times": {"this_property": ["Our DFT code, r²SCAN+U single point, 151 runs (spin-polarised): from 13 s (20 atoms, 96 k-points) to 89 s (40 atoms, 48 k-points) on 16 vCPUs (AMD EPYC), summing to 2.1 h.", "Our DFT code, PBEsol+U single point, 4 runs (20 atoms, spin-polarised): from 10 s (24 k-points, light settings) to 21 s (36 k-points) on 4 vCPUs (AMD EPYC), summing to 58 s.", "Our DFT code, PBEsol+U single point (20 atoms, 150 k-points, spin-polarised): 20 s on 16 vCPUs (AMD EPYC).", "Our DFT code, PBEsol+U search for the lowest filling of the orbitals, 2 runs (20 atoms, 12 k-points, spin-polarised, light settings): 9 to 16 s each on 4 vCPUs (AMD EPYC).", "Our DFT code, PBEsol+U relaxation (20 atoms, 36 k-points, spin-polarised, 7 steps): 19 s on 16 vCPUs (AMD EPYC).", "Our DFT code, PBEsol+U single point with band energies, 3 runs (20 atoms, 150 k-points, spin-polarised): from 17 s (bands at 29 k-points) to 35 s (bands at 15 k-points) on 16 vCPUs (AMD EPYC), summing to 86 s.", "Our DFT code, PBEsol+U DFPT permittivity and Born charges with their ground state (20 atoms, 96 k-points, further k-points of its own for the field's response, spin-polarised): 5.0 min on 16 vCPUs (AMD EPYC).", "phonopy, phonon spectrum and thermal properties from given force constants (10 atoms): 5 s on 4 vCPUs (Intel Xeon).", "phonopy, phonon density of states from given force constants (10 atoms): 3 s on 4 vCPUs (Intel Xeon).", "Together these used 35 vCPU-hours."]}}